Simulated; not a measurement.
{"film": "amorphous Zn₂SiO₄", "guest": "Ga", "charge": "+3", "method": "Plane-wave PAW DFT in our DFT code, at Γ, in fixed periodic cells with one added atom of the guest. Many starts were proposed by a learned potential, and r²SCAN found every structure here, with a cutoff of 330 eV, coarse grids and a held total spin. Energies are single points at those structures, with a free spin and the program's search for lower electronic states, in r²SCAN, r²SCAN+rVV10 and PBEsol at 570 eV, and in HSE06 and DD-PBE0 at 510 eV. (The cutoffs are smooth, and the program's warnings quote their upper ends, 10% higher.) Another method may prefer another site, spin or path than r²SCAN's. DD-PBE0 is PBE0 with 1/ε∞ of exact exchange, here 0.32. A full shell with a wide gap was tested for a magnetic state only in r²SCAN. There is no spin–orbit coupling, and no thermal or zero-point term. A cell's highest filled and lowest empty Kohn–Sham levels are given where they lie at the guest, shifted for its images, which can put them outside the gap.", "cells": "The film is modelled by 5 periodic cells, with no surface, which were chosen from 8 for a low energy and a wide gap. They were quenched from the melt, with springs to keep hot anions from pairing: 5 by the learned potential NEP89, under 1 GPa, at a median of about 8 K/ps. The learned potential PET-MAD-S 1.6 then annealed each briefly and kept whichever of 320 or more local disturbances lowered it, and r²SCAN+rVV10 relaxed it to zero stress. This record uses 2 of them.", "check_against_measurements": "This film and charge haven't been checked. In the method's main check, which it missed, singly charged ions' barriers in SiO₂ and As₂Se₃ were about a quarter too low. Six looser comparisons were from 56% too low to 31% too high, and four disputed or doubtful measurements were missed by factors of 2 to 9.", "known_errors": "Cells' barriers scatter by a median 21% of their mean. A missed chain leaves a barrier too high, and a missed site too low. Searched twice as hard from another seed, 11 barriers under 2.8 eV moved by a mean of 7% (37% at worst). Higher ones are usually too high: 11 moved by a mean of 12% (39% at worst), mostly downwards. The RPA, at r²SCAN's structures, differed from 113 full shells' barriers by a mean of 4%, and VASP's r²SCAN from 14 barriers by 1%. In cells four times as large, 9 barriers at charge +1 moved by a mean of 1.4%, and 3 other saddles weren't found again. Real films have rarer and deeper traps, and other defects, than a few small cells do.", "film_alone": {"atoms_in_a_cell": {"O": 64, "Si": 16, "Zn": 32}, "density_g_per_cm3": 4.56, "r²SCAN_permittivity_at_Γ_as_a_median_of_three_cells": {"static": 9.92, "optical": 3.15}, "gap_at_Γ_eV": {"r²SCAN": 2.85, "r²SCAN+rVV10": 2.79, "PBEsol": 2.27, "HSE06": 4.15, "DD-PBE0": 5.62}}, "definitions": "A cell's barrier is the highest top on the lowest chain of hops found that takes the guest from its lowest site to a site at least 10 Å away, and counts from the lowest site. The search, in r²SCAN, pulled the guest from the low sites in many directions, ran elastic bands between some of them, converged the saddles that mattered, and relaxed to both sides of each. The other methods were run only at the first site and r²SCAN's one or two highest tops, so they can miss their own highest. It's that atom's own barrier, with no field and no other defect. The charge is the whole cell's, and the barrier has no correction for its images. The film's strain energy is that of its atoms as they stand, with the guest taken away, over the untouched film. Its lasting change compares the last site with the first, each emptied and relaxed. Two of the film's atoms count as bonded up to 0.33 Å over their covalent radii's sum, unless both are Si, Ge, B or P and they share two or more N, O or C neighbours. A bond is listed as broken or made only if their distance also changes by over 0.5 Å, and a metal's contacts with metals, Si or Ge aren't listed.", "this_charge's_mean_energy_over_the_stablest_at_mid-gap_eV": {"r²SCAN": 0.0, "HSE06": 0.0}, "mean_barrier_eV": {"r²SCAN": 3.98, "r²SCAN+rVV10": 3.97, "PBEsol": 3.74, "HSE06": 4.03, "DD-PBE0": 4.15}, "methods_spread_percent_of_r²SCAN's": 10, "methods_agree_on_the_cells'_order": true, "rates": {"about": "log₁₀ of the rate a second of such a move, from each method's mean barrier, with an assumed prefactor of 10¹³ a second, no field, and the film and the charge unchanged. An error of 0.2 eV is 1.5 powers of ten at 400 °C.", "100 °C": {"r²SCAN": -40.8, "r²SCAN+rVV10": -40.6, "PBEsol": -37.5, "HSE06": -41.4, "DD-PBE0": -43.1, "r²SCAN's_slowest_and_fastest_cells": [-41.3, -40.3]}, "400 °C": {"r²SCAN": -16.8, "r²SCAN+rVV10": -16.7, "PBEsol": -15.0, "HSE06": -17.2, "DD-PBE0": -18.1, "r²SCAN's_slowest_and_fastest_cells": [-17.1, -16.5]}}, "by_cell": {"cell 1": {"search": "14 paths that a learned potential proposed, 1032 pulls (3 of them drawing together atoms of the film that had lost a bond) and 16 bands met 542 sites and 142 converged saddles, in 47,684 force calls, of which the last 14,222 gained little or nothing. It had gone on from a lower site that was found after it first ended.", "barrier_eV": {"r²SCAN": 3.95, "r²SCAN+rVV10": 3.93, "PBEsol": 3.67, "HSE06": 3.98, "DD-PBE0": 4.08}, "r²SCAN": {"lowest_site": {"film's_bonds_changed": {"broken": {"Zn–O": 30}, "made": {"Zn–O": 28}}, "neighbours_Å": "O 1.92, O 1.92, O 1.93, O 1.94, O 2.02, O 2.42", "guest's_Bader_charge_e": 2.07, "cell's_moment_μB": 0, "film's_strain_energy_eV": 5.97, "atoms_within_3.6_Å_of_the_guest_xyz": "O -1.52 -0.30 -1.13; O 0.05 1.89 -0.32; O -0.21 -1.84 0.52; O 1.29 -0.54 -1.34; O -0.79 0.58 1.77; O 1.76 0.68 1.52; Si 0.55 1.11 2.53; Zn -1.33 -2.31 -1.21; Si -1.86 0.72 -2.34; Zn 1.29 0.75 -2.86; Si 1.04 2.91 -1.11; Si -0.73 -2.65 1.84; Si 2.53 -1.57 -1.52; Zn -1.71 2.91 0.03; O -0.53 1.07 -3.21"}, "highest_top": {"distance_from_the_lowest_site_Å": 5.7, "film's_bonds_changed_since_then": {"broken": {"Zn–O": 19}, "made": {"Zn–O": 16}}, "neighbours_Å": "O 1.82, O 1.84, O 1.86, O 2.08", "guest's_Bader_charge_e": 2.0, "cell's_moment_μB": 0, "film's_strain_energy_eV": 8.64, "atoms_within_3.6_Å_of_the_guest_xyz": "O 0.77 -0.72 -1.49; O 1.35 0.89 0.87; O -1.84 0.18 0.15; O -0.08 -1.38 1.55; O -0.02 2.08 -1.42; Si 1.31 -2.22 -1.29; O -0.71 2.41 1.44; Si 0.87 2.19 1.74; Zn 2.85 -0.53 0.56; Si -2.78 -0.36 -1.09; O -1.84 -0.14 -2.41; Zn -1.50 2.64 -0.37; O 2.31 -2.26 0.00; O -0.08 -3.13 -0.98; Zn -0.30 -3.21 0.98; Si -0.49 -1.27 3.14; Zn -2.80 0.29 1.99; O -1.42 0.07 3.30"}, "hops": [{"top_eV": 3.72, "top_is": "the highest point of a pull or a band, as no saddle converged", "neighbours_at_the_top_Å": "O 1.87, O 1.92, O 1.98, O 2.02, O 2.05", "next_site_eV": 0.61, "neighbours_there_Å": "O 1.90, O 1.92, O 1.93, O 1.97, O 1.99", "guest_moves_Å": 0.1, "film's_largest_move_Å": 2.0, "lesser_sites_passed": 1}, {"top_eV": 2.16, "neighbours_at_the_top_Å": "O 1.85, O 1.86, O 1.94, O 1.98, O 2.01", "next_site_eV": 0.26, "neighbours_there_Å": "O 1.90, O 1.92, O 1.93, O 1.93, O 1.95", "guest_moves_Å": 0.1, "film's_largest_move_Å": 2.8, "lesser_sites_passed": 2}, {"top_eV": 3.49, "top_is": "the highest point of a pull or a band, as no saddle converged", "neighbours_at_the_top_Å": "O 1.78, O 1.81, O 1.83, O 1.97", "next_site_eV": 0.46, "neighbours_there_Å": "O 1.82, O 1.83, O 1.89, O 1.89", "guest_moves_Å": 2.8, "film's_largest_move_Å": 3.0, "lesser_sites_passed": 4}, {"top_eV": 3.95, "neighbours_at_the_top_Å": "O 1.82, O 1.84, O 1.86, O 2.08", "next_site_eV": 1.22, "neighbours_there_Å": "O 1.83, O 1.85, O 1.85, O 1.86", "guest_moves_Å": 4.5, "film's_largest_move_Å": 3.1, "lesser_sites_passed": 6}, {"top_eV": 3.67, "neighbours_at_the_top_Å": "O 1.83, O 1.84, O 1.91, O 2.14, O 2.18", "next_site_eV": 0.45, "neighbours_there_Å": "O 1.83, O 1.83, O 1.86, O 1.87", "guest_moves_Å": 2.8, "film's_largest_move_Å": 3.4, "lesser_sites_passed": 5}, {"top_eV": 3.91, "neighbours_at_the_top_Å": "O 1.78, O 1.81, O 1.89, O 2.00", "next_site_eV": 3.48, "neighbours_there_Å": "O 1.84, O 1.86, O 1.89, O 2.01, O 2.02", "guest_moves_Å": 3.7, "film's_largest_move_Å": 1.6, "lesser_sites_passed": 5}], "film's_bonds_changed_at_the_end": {"broken": {"Zn–O": 25}, "made": {"Zn–O": 28}}, "lasting_change_in_the_film_eV": -0.46}}, "cell 2": {"search": "18 paths that a learned potential proposed, 759 pulls and 20 bands met 516 sites and 122 converged saddles, in 43,327 force calls, of which the last 9,344 gained little or nothing. It had gone on from a lower site that was found after it first ended.", "barrier_eV": {"r²SCAN+rVV10": 4.0, "PBEsol": 3.81, "HSE06": 4.09, "DD-PBE0": 4.22}, "r²SCAN": {"lowest_site": {"film's_bonds_changed": {"broken": {"Zn–O": 35}, "made": {"Zn–O": 37}}, "neighbours_Å": "O 1.85, O 1.85, O 1.91, O 1.91, O 2.19", "guest's_Bader_charge_e": 2.01, "cell's_moment_μB": 0, "film's_strain_energy_eV": 5.21, "atoms_within_3.6_Å_of_the_guest_xyz": "O -0.19 -0.42 -1.79; O -1.42 -1.07 0.53; O 1.73 0.61 0.53; O -0.90 1.68 0.10; O 1.21 -1.78 0.40; Si 2.51 -0.87 0.72; Zn -2.09 -1.48 -1.32; Si 1.06 -0.61 -2.80; Si -1.30 2.34 1.56; Zn -1.04 -2.59 1.70; Zn -1.45 2.43 -1.69; Zn 2.71 1.80 -0.74; Zn -2.97 -0.37 1.48; O 2.33 0.39 -2.42; O -2.10 1.17 2.43; O 0.04 2.52 2.46"}, "highest_top": {"distance_from_the_lowest_site_Å": 8.3, "film's_bonds_changed_since_then": {"broken": {"Zn–O": 17}, "made": {"Zn–O": 12}}, "neighbours_Å": "O 1.94, O 1.98, O 1.98, O 2.09, O 2.19, O 2.37", "guest's_Bader_charge_e": 1.99, "cell's_moment_μB": 0, "film's_strain_energy_eV": 7.03, "atoms_within_3.6_Å_of_the_guest_xyz": "O 1.89 -0.44 0.11; O -0.29 0.17 1.95; O 0.90 1.57 -0.80; O -1.84 0.78 -0.62; O -0.77 -1.90 0.78; O -0.07 -1.12 -2.09; Si 2.37 0.76 -0.92; Si -0.14 -1.44 2.28; Zn -2.57 -1.05 0.09; Zn -0.71 2.43 -1.43; Zn 1.85 -1.73 -2.25; Zn 2.75 -0.98 1.82; O 0.80 2.70 2.09; O 2.58 0.09 -2.37; O 1.31 -2.12 2.48"}, "hops": [{"top_eV": 3.79, "neighbours_at_the_top_Å": "O 1.92, O 1.94, O 1.94, O 2.04, O 2.21", "next_site_eV": 2.57, "neighbours_there_Å": "O 1.86, O 1.87, O 1.88, O 1.97", "guest_moves_Å": 3.3, "film's_largest_move_Å": 2.7, "lesser_sites_passed": 2}, {"neighbours_at_the_top_Å": "O 1.80, O 1.82, O 1.87, O 2.18", "next_site_eV": 1.96, "neighbours_there_Å": "O 1.82, O 1.83, O 1.84, O 1.87", "guest_moves_Å": 1.8, "film's_largest_move_Å": 2.3}, {"top_eV": 3.66, "neighbours_at_the_top_Å": "O 1.76, O 1.86, O 1.89, O 2.20, O 2.42", "next_site_eV": 1.83, "neighbours_there_Å": "O 1.82, O 1.88, O 1.90, O 2.03, O 2.10", "guest_moves_Å": 2.9, "film's_largest_move_Å": 1.9, "lesser_sites_passed": 4}, {"neighbours_at_the_top_Å": "O 1.94, O 1.98, O 1.98, O 2.09, O 2.19, O 2.37", "next_site_eV": 2.16, "neighbours_there_Å": "O 1.82, O 1.87, O 1.95, O 1.95, O 2.14", "guest_moves_Å": 3.3, "film's_largest_move_Å": 1.9, "lesser_sites_passed": 7}, {"top_eV": 3.43, "neighbours_at_the_top_Å": "O 1.83, O 1.89, O 1.95, O 2.04, O 2.27", "next_site_eV": 2.48, "neighbours_there_Å": "O 1.84, O 1.85, O 1.85, O 1.87", "guest_moves_Å": 2.1, "film's_largest_move_Å": 1.9, "lesser_sites_passed": 2}, {"top_eV": 3.53, "neighbours_at_the_top_Å": "O 1.80, O 1.83, O 1.92, O 1.98", "next_site_eV": 3.5, "neighbours_there_Å": "O 1.79, O 1.84, O 1.87, O 1.94", "guest_moves_Å": 1.4, "film's_largest_move_Å": 0.9}], "film's_bonds_changed_at_the_end": {"broken": {"Zn–O": 19}, "made": {"Zn–O": 17}}, "lasting_change_in_the_film_eV": -0.9}}}, "run_times": ["further relaxations at one charge, in r²SCAN at the searches' cutoff, in our DFT code, 2 runs (113 atoms): 1,992 to 3,790 s each on 8 vCPUs (AMD EPYC, Intel Xeon).", "a stretch of the search for hops, in r²SCAN at the searches' cutoff, in our DFT code, 9 runs (113 atoms): 960 to 8,801 s each on 16 vCPUs (AMD EPYC, AMD EPYC 9755, Intel Xeon, Intel Xeon 6975P-C).", "searches for saddles and their ends with a learned potential, and not DFT, 8 runs (113 atoms): 279 to 914 s each on one shared H100.", "saddles from proposed paths, in r²SCAN at the searches' cutoff, in our DFT code, 2 runs (113 atoms): 3,631 to 4,884 s each on 8 vCPUs (AMD EPYC).", "bands that could complete a lower chain, in r²SCAN at the searches' cutoff, in our DFT code, 2 runs (113 atoms): 29 to 42 s each on one H100.", "relaxations of the film with the guest taken out, in r²SCAN at the searches' cutoff, in our DFT code, 4 runs (112 atoms): 205 to 1,138 s each on 4 vCPUs (AMD EPYC 9755).", "single points in r²SCAN, with the search for lower states, in our DFT code, 10 runs (112 to 113 atoms): 97 to 481 s each on 8 vCPUs (AMD EPYC 9755).", "a stretch of the search for hops, in r²SCAN at the searches' cutoff, in our DFT code, 7 runs (113 atoms): 92 to 1,701 s each on one H100.", "saddles from proposed paths, in r²SCAN at the searches' cutoff, in our DFT code, 2 runs (113 atoms): 136 to 309 s each on one H100.", "single points in r²SCAN, then r²SCAN+rVV10, then PBEsol, with the search for lower states, in our DFT code, 6 runs (113 atoms): 98 to 121 s each on 8 vCPUs (AMD EPYC 9755).", "single points in HSE06, then DD-PBE0, with the search for lower states, in our DFT code, 6 runs (113 atoms): 14 to 33 s each on one H100."]}